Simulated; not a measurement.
{"formula": "Zr2Pd2Sn", "space_group": "P4/mbm", "property": "optical response and colour of a metal", "method": {"name": "r²SCAN", "program": "dft", "known_error": "In our tests on 21 metals, its reflectance near 633 nm missed the measured one by 4 percentage points in the median, but by 19 to 28 in copper, TiN and AuAl₂, and in an earlier test by 38 in VN."}, "notes": ["The spectrum is that of independent particles, without local fields or spin–orbit coupling. The free electrons' damping isn't calculated, but taken as 0.1 eV. The transitions between bands are smeared by 0.1 eV, and their lifetimes, which would smooth peaks and dips, are left out.", "A reflectance is a flat surface's at normal incidence, and the colour is that of its mirror reflection in daylight. They and ε are means over polarisations. The film is free-standing and has that mean ε, and the sunlight is AM1.5G. The sphere is far smaller than the wavelength, and a value for a range is a mean over photon energy.", "The lowest plasmon is taken as the first energy at which ε₁ rises through zero with an ε₂ under 2, or under 5 if that zero is sharp. The strongest peak of energy loss can lie far higher. Over 8 eV ε₁ often grazes zero, so the plasmon can be many eV wide, and another zero could have counted. Its energy hasn't been tested against measurement."], "values": {"unscreened_plasma_energy_of_free_electrons_eV": 3.74, "least_unscreened_plasma_energy_over_polarisations_eV": 2.81, "polarisation_of_plasmon_and_onset": "along c", "lowest_plasmon_eV": 14.34, "interband_onset_eV": null, "reflectance_percent": {"450 nm": 55, "550 nm": 55, "633 nm": 57, "650 nm": 57}, "permittivity_at_633_nm": {"ε1": 5.1, "ε2": 26}, "interband_ε2": {"0.5 eV": 24, "0.75 eV": 31, "1 eV": 41, "1.25 eV": 32, "1.5 eV": 25, "2 eV": 26, "3 eV": 17, "5 eV": 9.6}, "colour_CIELAB": {"L*": 79, "a*": 1, "b*": 0, "C*": 1}, "sunlight_absorbed_by_an_opaque_piece_percent": 42, "daylight_through_a_10_nm_film_percent": 18, "width_of_hyperbolic_range_eV": 0.0, "absorption_of_a_small_sphere_in_water_um2_per_um3": {"400 to 700 nm": 12, "700 to 1350 nm": 3.9}, "mean_interband_ε2_from_800_to_2500_nm": 32}, "structure": {"cell": {"a": 7.454, "c": 3.477}, "sites": [["Zr", "4g", 0.1708, 0.6708, 0], ["Pd", "4h", 0.3716, 0.8716, 0.5], ["Sn", "2b", 0, 0, 0.5]], "relaxed_in": "r²SCAN", "starting_structure": "a calculated one from the Alexandria database"}, "ground_state": {"method": "r²SCAN", "program": "dft", "energy_above_hull_meV_per_atom": 64, "magnetic_order": "none"}, "notes_on_the_results": {"notes": ["The free electrons' plasma energy is 3.74 eV (2.8 across c and 5.1 along c). The plasmon is given for light polarised along c, where the crystal conducts best. That polarisation's ε₁ first rises through zero at 0.82 eV, but with an ε₂ of 48 that is too damped to count as a plasmon. The lowest zero that is sharp, or has little loss, is the plasmon at 14.34 eV.", "Up to 8 eV, the mean ε₂ of the transitions between bands has a local peak of 41 at 1.0 eV. For light polarised along c, the ε₂ of the transitions between bands is already over 1 at 0.3 eV, the lowest energy that is looked at, so no onset is given. A clear window, in which it stays under 1 just above the plasmon, is looked for only where the plasmon lies under 5 eV.", "At 633 nm, by axis, ε is 10 + 32i across c and −4.8 + 15i along c.", "The absorption of a small sphere of it in water has no strong, clear peak between 0.5 and 5 eV, but rises to 55 μm² per μm³ by 5 eV. The sphere's plasmon needs ε₁ near −3.5 and a small ε₂.", "From 0.93 eV to 2.13 eV, ε₁ is negative for one polarisation and positive for another, and that is the widest of several such stretches. But to count as hyperbolic it has to be larger in size than ε₂ in both, and no such range is 0.05 eV wide. Within that stretch it comes nearest at 1.48 eV, where ε is 15 + 27i across c and −12 + 22i along c.", "The remaining notes are on the crystal's structure and ground state.", "Another structure of this formula, one built by analogy in space group P4_2/mnm, lies 24 meV per atom below the crystal."]}, "run_times": {"this_property": ["r²SCAN single point with independent-particle optics (10 atoms, 288 k-points, 144-point k-mesh for the optics, 175 bands, k·p interpolation between the k-points): 93 s on 4 vCPUs (AMD EPYC)."]}}